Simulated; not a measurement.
{"formula": "CsUVBr6", "space_group": "P312", "property": "effective masses", "method": {"name": "r²SCAN+U+rVV10 without spin–orbit coupling or phonons, as the bare bands' conductivity masses, averaged over each edge's carriers at 300 K", "program": "The DFT code and BoltzTraP2 26.3.1"}, "notes": ["A carrier's mass is the harmonic mean over directions.", "The distance to the next band is the least at one k-point, among the states within 0.1 eV of the edge.", "A density-of-states mass is that of one band with both spins which would hold as many carriers.", "The moments are held in their order, which a real crystal may have lost at 300 K. Another order, even of nearly the same energy, can halve or double a heavy mass.", "Values are capped at 50 mₑ. A heavier mass is only rough, and the interpolation's noise can make it far too light.", "These masses can depend strongly on the U, and with the same U two codes differed by a quarter in one of our tests. Real carriers in such a crystal may hop as small polarons, which are left out.", "In reality an actinide's 5f bands are much changed by spin–orbit coupling and by correlation, which are left out, so the figures for any edge that is made of them are only a rough guide.", "Coordinates of k are in the reciprocal axes of the conventional cell.", "The remaining notes are on the crystal's structure and ground state.", "A partly filled 5f shell has several states in r²SCAN, and a calculation can end in one that is up to 0.1 eV per atom above the lowest, with another gap and another ranking of the magnetic orders.", "The ground state's moments on uranium are the spins alone, without the orbital moments that spin–orbit coupling brings. The real moments on uranium, and their order, may be quite different, or they may vanish.", "r²SCAN puts the filled 5f levels of uranium too high and the empty ones too low, so the real gap may be much wider than r²SCAN's, as it was by 1.5 to 2 eV in our tests of three dioxides.", "With spin–orbit coupling a gap in r²SCAN+U+rVV10 is usually too narrow, so it needn't be nearer the real one than the gap without.", "r²SCAN+U+rVV10 can choose the wrong magnetic order, or give one to a crystal that really has none."], "caution": "Some of these results are doubtful; see the notes after them.", "values": {"electron_mass_mₑ": 12, "electron_masses_by_direction_mₑ": {"in the ab plane": 10, "along c": 14}, "electron_density_of_states_mass_mₑ": 8.2, "effective_density_of_conduction_states_at_300_K_per_cm3": 5.9e+20, "conduction_bottom_at": "near k = (0.33, 0.33, 0.4)", "distance_to_the_next_conduction_band_of_its_spin_eV": 0.07, "distance_to_the_conduction_bottom_of_the_other_spin_eV": 0.67, "hole_mass_mₑ": "over 50", "hole_masses_by_direction_mₑ": {"in the ab plane": "over 50", "along c": "over 50"}, "hole_density_of_states_mass_mₑ": 33, "effective_density_of_valence_states_at_300_K_per_cm3": 4.8e+21, "valence_top_at": "L", "distance_to_the_next_valence_band_of_its_spin_eV": 0.0, "distance_to_the_valence_top_of_the_other_spin_eV": "over 3"}, "structure": {"cell": {"a": 7.129, "c": 8.099}, "sites": [["Cs", "1a", 0, 0, 0], ["U", "1d", "1/3", "2/3", 0.5], ["V", "1f", "2/3", "1/3", 0.5], ["Br", "6l", 0.3739, 0.0263, 0.3036]], "relaxed_in": "r²SCAN+U+rVV10 (U = 1 eV on V)", "starting_structure": "a calculated one from the Alexandria database"}, "ground_state": {"method": "r²SCAN+U+rVV10", "program": "dft", "energy_above_hull_meV_per_atom": 88, "magnetic_order": "ferromagnetic"}, "notes_on_the_results": {"notes": ["The valence band comes within 0.02 eV of its top at a point near k = (0.33, 0.33, 0.4) too.", "Holes, whose edge lies at L: 520 mₑ in the ab plane and 1400 along c, with a harmonic mean of 660. Their band comes within 0.02 eV of that edge at a point near k = (0.33, 0.33, 0.4), where the gap counts as direct. Their density-of-states mass, that of one band with both spins which would hold as many carriers as all their valleys do, is 33.1 mₑ. At the edge's own wavevector, the next band of its spin lies 0.01 eV lower. Among the states within 0.1 eV of the edge, that vertical distance falls to zero. The other spin's edge lies about 3.16 eV lower.", "The gap of these bands, 1.55 eV, is well under HSE06's, 3.06, so their edges may be other states than the real ones, or have other shapes."], "on_the_method": {"known_error": "We have no test on magnets or on bands as narrow as its electrons' and holes', whose masses depend strongly on the functional and the U, and whose real carriers often hop as small polarons."}}, "run_times": {"this_property": ["r²SCAN+U+rVV10 single point with band energies, 5 runs (9 atoms, 180 k-points, spin-polarised): from 52 s (bands at 1 k-point) to 2.9 min (bands at 320 k-points) on 16 vCPUs (Intel Xeon), summing to 8.1 min.", "BoltzTraP2, band interpolation and Boltzmann transport (9 atoms, 9 bands, 129 irreducible k-points): 4 s on 4 vCPUs (Intel Xeon).", "Together these used 2.2 vCPU-hours."]}}